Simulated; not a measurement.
{"formula": "YbFe2O4", "space_group": "R-3m", "property": "relaxed structure and ground state", "method": {"name": "r²SCAN+D4", "program": "dft", "in_general": "The crystal is relaxed with density functional theory in a plane-wave PAW code, using r²SCAN+D4, with spin. That is r²SCAN, a meta-GGA functional, with the D4 correction for dispersion forces. DFT starts from a learned potential's guess (PET-MAD or PET-OMat) where that lies near the starting structure, and from the starting structure too where the guess goes far. A few collinear magnetic orders are tried wherever a moment survives, and the relaxation keeps the starting symmetry unless such an order lowers it. All this is at 0 K, for perfectly ordered crystals, without zero-point energy, spin–orbit coupling or a Hubbard U. D4 adds an attraction between pairs of atoms, whose strength goes by their elements, their numbers of neighbours and their estimated charges, and a term for triples. For many elements the pairs' strength can change abruptly with the number of neighbours, which put steps of up to 40 meV per atom in the energies of their measured crystals as we scaled the cells. Such steps turned up with Be, Na, Mg, K, Ca, Cr, Mn, Fe, Co, Ni, Rb, Sr, Tc, Ru, Pd, In, Sn, Cs, Ba, Eu, Re, Os, Tl and Pb, though seldom with some of them. Smaller ones, of up to about 7 meV per atom, also turned up with some of the other elements, most often Mo and W.", "caveats": ["r²SCAN binds trivalent Yb too weakly, by about 0.6 eV for each Yb atom beyond its usual error, and divalent YbCl₂ by 0.4, in our tests against measurement. It also puts Yb's filled 4f levels too high, which narrows the gap of a compound of divalent Yb or closes it.", "In our tests, without D4, r²SCAN made most magnetic metals' net moments too large, a few by over half. A weak moment can be several times too large, and even a large one may not be real.", "The ground state's runs didn't search the filling of the open d or f shell, so a state of lower energy, perhaps with a gap, may have been missed."]}, "notes": ["r²SCAN binds trivalent Yb too weakly, by about 0.6 eV for each Yb atom beyond its usual error, and divalent YbCl₂ by 0.4, in our tests against measurement. It also puts Yb's filled 4f levels too high, which narrows the gap of a compound of divalent Yb or closes it.", "In our tests, without D4, r²SCAN made most magnetic metals' net moments too large, a few by over half. A weak moment can be several times too large, and even a large one may not be real.", "The dispersion term of r²SCAN+D4 can change abruptly with an atom's number of neighbours. As we scaled measured crystals' cells, this put steps of up to 39 meV per atom in the energies of some with Fe. We didn't check this crystal or its elements' references for such a step. One could make its cell and energy wrong."], "values": {"volume_Å3_per_atom": 12.09, "density_g_per_cm3": 6.84, "formation_energy_eV_per_atom": -2.295, "band_gap_eV": 0.0, "magnetic_order": "antiferromagnetic", "net_spin_moment_μB_per_formula_unit": 0.0, "largest_atomic_spin_moment_μB": 3.55}, "structure": {"cell": {"a": 3.43, "c": 24.915}, "sites": [["Yb", "3a", 0, 0, 0], ["Fe", "6c", 0, 0, 0.2137], ["O", "6c", 0, 0, 0.1285], ["O", "6c", 0, 0, 0.2903]], "relaxed_in": "r²SCAN+D4", "starting_structure": "a measured one from the Crystallography Open Database", "before_relaxation": {"space_group": "R-3m", "cell": {"a": 3.455, "c": 25.054}, "sites": [["Yb", "3a", 0, 0, 0], ["Fe", "6c", 0, 0, 0.215], ["O", "6c", 0, 0, 0.1292], ["O", "6c", 0, 0, 0.2925]]}}, "measured": ["Measured at an unlisted temperature: a = 3.455 Å and c = 25.054 Å (Kato et al., Zeitschrift für Kristallographie, 1975; COD 9008251). The relaxed volume is 2.0% smaller. In the measured cell, the relaxed fractional coordinates put every atom within 0.06 Å of its measured place."], "notes_on_the_results": {"notes": ["Relaxed YbFe₂O₄: space group R-3m, 7 atoms in the primitive cell, 12.09 Å³ per atom, 6.84 g/cm³", "Neighbours: Yb has 6 O at 2.25 Å [YbO₆ octahedron, angles 81 to 99°]. Fe has 5 O (1 at 1.91, 3 at 1.99 and 1 at 2.12 Å) [FeO₅ trigonal bipyramid]. O1 has 4 Fe (3 at 1.99 and 1 at 2.12 Å). O2 has 1 Fe at 1.91 Å and 3 Yb at 2.25 Å. The shortest Fe–Fe distance is 3.07 Å, Yb–Yb 3.43 Å and Yb–Fe 3.58 Å.", "Formation energy: −2.295 eV per atom, from fcc Yb (space group Fm-3m), ferromagnetic bcc Fe (space group Im-3m) and O₂ molecules.", "Magnetism: undecided, since the lowest states are too close to rank with confidence. One has a net moment of 0.7 μB per formula unit, and the results here are for another, which is antiferromagnetic, with no net moment. Fe spins are opposed in 1/3 of the Fe–Fe pairs at 3.07 Å and in 2/3 at 3.43 Å. Yb spins are opposed in 2/3 of the Yb–Yb pairs at 3.43 Å. The moments within atomic spheres, whose radii are about 0.4 of each atom's shortest bond and so grow with it, are Yb ±0.74, Fe ±3.55, O1 ±0.14, O2 ±0.13 μB.", "This is the lowest state found from 17 collinear starts. On the structure relaxed from parallel spins, rougher runs with fewer k-points give the states these energies in meV per Yb or Fe atom, by the share of pairs that are opposed: this order (1/3 of Fe–Fe at 3.09 Å, 2/3 at 6.25 Å and 1/3 of Fe–Yb at 3.57 Å), −28; 1/3 of Fe–Fe at 3.09 Å, 1/3 at 6.25 Å and half of Fe–Yb at 3.57 Å, −27; 1/3 of Fe–Fe at 3.09 Å, 2/3 at 6.25 Å and 2/3 of Fe–Yb at 3.57 Å, −26; Fe opposed to Yb (none of Fe–Fe at 3.09 Å, none at 6.25 Å and all of Fe–Yb at 3.57 Å), −1.4; parallel, 0; all of Fe–Fe at 3.09 Å, all at 6.25 Å and half of Fe–Yb at 3.57 Å, +6.6. With each relaxed and with the full k-points, this state lies 35 meV per Yb or Fe atom below the state that parallel spins led to. The list leaves out further states, from −22 up.", "This order strains the crystal by up to 0.8% and shifts atoms by up to 0.06 Å, which is averaged out in the structure above.", "Band gap (r²SCAN+D4): none, so it is a metal. The density of states at the Fermi level, averaged over about 0.1 eV, is 1.03 per eV per atom."]}, "run_times": {"this_calculation": ["r²SCAN+D4 single point, 15 runs: from 13 s (7 atoms, 147 k-points, spin-polarised, light settings) to 13 min (14 atoms, 169 k-points, spin-polarised, light settings) on 4 vCPUs, summing to 34 min.", "r²SCAN+D4 single point, 8 runs (14 atoms, spin-polarised): from 16 s (196 k-points, light settings) to 3.2 min (588 k-points) on 16 vCPUs, summing to 9.0 min.", "r²SCAN+D4 single point, 2 runs (14 atoms, 588 k-points, spin-polarised): 4.2 to 5.9 min each on 32 vCPUs (AMD EPYC).", "r²SCAN+D4 relaxation, 5 runs (spin-polarised): from 55 s (7 atoms, 578 k-points, 8 steps) to 11 min (14 atoms, 240 k-points, 8 steps) on 16 vCPUs (AMD EPYC), summing to 32 min.", "r²SCAN+D4 relaxation (14 atoms, 588 k-points, spin-polarised, 2 steps): 14 min on 32 vCPUs (Intel Xeon).", "r²SCAN+D4 relaxation, with its SCF unconverged, 4 runs (14 atoms, spin-polarised): from 63 s to 2.6 min (both of those: 240 k-points) on 16 vCPUs (AMD EPYC), summing to 6.8 min.", "r²SCAN+D4 single point, with its SCF unconverged (14 atoms, 588 k-points, spin-polarised): 2.4 min on 16 vCPUs (AMD EPYC).", "r²SCAN+D4 single point with band energies (14 atoms, 588 k-points, bands at 341 k-points, spin-polarised): 14 min on 32 vCPUs (AMD EPYC).", "Together these used 36 vCPU-hours."]}}